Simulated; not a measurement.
{"formula": "Li2HfSe3", "space_group": "C2/m", "property": "effective masses", "method": {"name": "r²SCAN without spin–orbit coupling or phonons, as the bare bands' conductivity masses, averaged over each edge's carriers at 300 K", "program": "The DFT code and BoltzTraP2 26.3.1", "known_error": "In our tests against HSE06 with spin–orbit coupling, r²SCAN's mean masses were 8% off for the electrons of 12 semiconductors and 13% off for the holes of nine, which were mostly too light."}, "notes": ["A carrier's mass is the harmonic mean over directions.", "The distance to the next band is the least at one k-point, among the states within 0.1 eV of the edge.", "Coordinates of k are in the reciprocal axes of the conventional cell.", "The remaining notes are on the crystal's structure and ground state.", "The gap in r²SCAN is typically 20 to 30% too narrow, by our tests.", "With spin–orbit coupling a gap in r²SCAN is usually too narrow, so it needn't be nearer the real one than the gap without."], "structure": {"cell": {"a": 6.681, "b": 11.568, "c": 6.753, "beta": 109.34}, "sites": [["Li", "2a", 0, 0, 0], ["Li", "2d", 0, 0.5, 0.5], ["Li", "4g", 0, 0.332, 0], ["Hf", "4h", 0, 0.1668, 0.5], ["Se", "4i", 0.234, 0, 0.7434], ["Se", "8j", 0.2468, 0.173, 0.2597]], "relaxed_in": "r²SCAN", "starting_structure": "a calculated one from the Alexandria database"}, "values": {"electron_mass_mₑ": 0.56, "electron_masses_by_direction_mₑ": {"along b": 0.4, "at 6° from [101]": 0.46, "at 5° from [10−1]": 1.5}, "electron_density_of_states_mass_mₑ": 0.65, "effective_density_of_conduction_states_at_300_K_per_cm3": 1.3e+19, "conduction_bottom_at": "zone-boundary point k = (0, 1, 0)", "distance_to_the_next_conduction_band_eV": 0.45, "hole_mass_mₑ": 0.67, "hole_masses_by_direction_mₑ": {"along b": 0.5, "along a": 0.51, "normal to the ab plane": 1.9}, "hole_density_of_states_mass_mₑ": 1.5, "effective_density_of_valence_states_at_300_K_per_cm3": 4.5e+19, "valence_top_at": "Γ", "distance_to_the_next_valence_band_eV": 0.0}, "ground_state": {"method": "r²SCAN", "program": "dft", "energy_above_hull_meV_per_atom": 0, "magnetic_order": "none"}, "run_times": {"this_property": ["r²SCAN single point with band energies, 5 runs (12 atoms, 36 k-points): from 13 s (bands at 292 k-points) to 29 s (bands at 68 k-points) on 16 vCPUs (Intel Xeon), summing to 96 s.", "BoltzTraP2, band interpolation and Boltzmann transport (12 atoms, 5 bands, 588 irreducible k-points): 5 s on 4 vCPUs (AMD EPYC).", "Together these used 26 vCPU-minutes."]}}